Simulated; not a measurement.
{"formula": "YCo3B2", "space_group": "P6/mmm", "property": "sound speeds, the Debye temperature, and rough estimates of the thermal conductivity", "method": {"name": "Christoffel's equation for sound, starting from the crystal as relaxed in PBEsol", "program": "dft", "run_in": "PBEsol", "by_quantity": ["Debye temperature, longitudinal speed of sound, transverse speed of sound: PBEsol, from the elastic constants"], "in_general": "The elastic constants, from strained cells in the ground state's own method, give the speeds and the Debye temperature. Cahill's model gives the conductivity of a glass, and Slack's formula a rough one for the crystal, with no scattering calculated and the anharmonicity guessed from Poisson's ratio. In our test on 51 measured crystals, with r²SCAN's elastic constants, Slack's was typically off by a factor of 2.6, either way. The ground state's own program gives the stresses. Our own scripts fit the elastic constants to them, and apply the published formulas."}, "values": {"longitudinal_sound_speed_of_a_polycrystal_in_km/s": 7.33, "shear_sound_speed_of_a_polycrystal_in_km/s": 4.22, "Debye_mean_of_the_sound_speeds_in_km/s": 4.67, "highest_sound_speed_in_any_direction_in_km/s": 7.5, "lowest_sound_speed_in_any_direction_in_km/s": 3.71, "acoustic_impedance_of_a_polycrystal_in_MRayl": 55.4, "Debye_temperature_from_the_elastic_constants_in_K": 635, "least_lattice_thermal_conductivity_at_300_K_by_Cahill's_model_in_W/(m_K)": 1.41, "lattice_thermal_conductivity_at_300_K_by_Slack's_formula_in_W/(m_K)": null}, "structure": {"cell": {"a": 4.949, "c": 2.978}, "sites": [["Y", "1a", 0, 0, 0], ["Co", "3g", 0.5, 0, 0.5], ["B", "2c", "1/3", "2/3", 0]], "relaxed_in": "PBEsol", "starting_structure": "a measured one from the Crystallography Open Database"}, "notes_on_the_results": {"notes": ["Sound, from the elastic constants by the DFT code's PBEsol: in a polycrystal 7.33 km/s lengthwise and 4.22 in shear, from a bulk modulus of 227 GPa, a shear modulus of 134 GPa and a density of 7.56 g/cm³. Its acoustic impedance is 55.4 MRayl.", "The three waves' speeds in km/s are 7.44, 4.55 and 4.36 along a; 6.64, 4.36 and 4.36 along c. Over all directions they range from 3.71 to 7.50.", "Debye temperature: 635 K, from a mean speed of 4.67 km/s, which is over the single crystal's directions and weights the slowest waves most.", "Cahill's model gives 1.41 W/(m K) at 300 K for the conductivity that its lattice would have as a glass, which is roughly the least that it could have.", "In PBEsol it is a metal, whose electrons carry and scatter heat, so Slack's estimate is left out."]}, "run_times": {"this_calculation": ["PBEsol relaxation in a fixed cell for the elastic constants, 4 runs (6 atoms, 4,508 k-points): from 2 s (1 step) to 37 s (3 steps) on 16 vCPUs (AMD EPYC), summing to 63 s."]}}